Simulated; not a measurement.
{"formula": "BaMg5Al2", "space_group": "Immm", "property": "plasma frequency and Fermi velocity", "method": {"name": "r²SCAN", "program": "The DFT code and BoltzTraP2 26.3.1", "known_error": "In our tests on 28 metals, its plasma frequencies missed the measured ones by 13% in the median and were mostly too high, most of all in the magnets Fe and FeSn, at 1.7 and 2.6 times the measured."}, "notes": ["BoltzTraP2 interpolated the bands from 450 irreducible k-points. The sums over the Fermi surface are at 300 K, without spin–orbit coupling. The plasma frequency is Drude's, unscreened. All electrons are taken to have one mean free path λ, which isn't calculated. Correlations that make electrons heavier are left out."], "values": {"plasma_frequency_eV": 4.2, "rms_fermi_velocity_1e5_m_per_s": 6.63, "resistivity_times_mean_free_path_1e-16_ohm_m2": 19.6, "lowest_plasma_frequency_eV": 4.04, "highest_plasma_frequency_eV": 4.29, "resistivity_times_mean_free_path_along_best_axis_1e-16_ohm_m2": 18.8, "resistivity_times_mean_free_path_along_worst_axis_1e-16_ohm_m2": 20.9}, "structure": {"cell": {"a": 4.575, "b": 8.332, "c": 11.02}, "sites": [["Ba", "2a", 0, 0, 0], ["Mg", "2d", 0.5, 0, 0.5], ["Mg", "8l", 0, 0.1812, 0.3444], ["Al", "4j", 0.5, 0, 0.2479]], "relaxed_in": "r²SCAN", "starting_structure": "a calculated one from the Alexandria database"}, "ground_state": {"method": "r²SCAN", "program": "dft", "energy_above_hull_meV_per_atom": 23, "magnetic_order": "none"}, "notes_on_the_results": {"notes": ["The plasma frequency is 4.29 eV along a, 4.25 along b and 4.04 along c, with a root mean square of 4.20. On their own k-mesh, these sums have 0.40 states per eV and atom at the Fermi level.", "The resistivity times λ is 18.8 × 10⁻¹⁶ Ω m² along a, 19.2 along b and 20.9 along c, with a harmonic mean of 19.6."]}, "run_times": {"this_property": ["r²SCAN single point with band energies (8 atoms, 288 k-points, bands at 71 k-points): 15 s on 4 vCPUs (AMD EPYC).", "r²SCAN single point with band energies, 4 runs (8 atoms, 288 k-points): from 12 s (bands at 188 k-points) to 16 s (bands at 450 k-points) on 16 vCPUs (AMD EPYC), summing to 54 s.", "BoltzTraP2, band interpolation and Boltzmann transport, 3 runs (8 atoms, 6 bands): from 5 s (71 irreducible k-points) to 7 s (450 irreducible k-points) on 4 vCPUs (Intel Xeon), summing to 19 s.", "Together these used 17 vCPU-minutes."]}}